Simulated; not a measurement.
{"formula": "AuO", "space_group": "P2_1/c", "property": "dielectric response", "method": {"name": "r²SCAN perturbation theory, at 0 K", "program": "dft", "known_error": "In our tests against measurements, in r²SCAN, electronic permittivities over 5, in transition metals' compounds, were typically 16% too high (12 crystals), and static ones under 20 in those compounds were 13% off (10, mostly measured at room temperature)."}, "notes": ["In our tests on crystals that have gaps under 1.5 eV and no Pb or Bi, the electronic permittivity was up to 40% off.", "The indices and the reflectance, at normal incidence, hold well below the gap and above the vibrations, and the polarisability is by Clausius and Mossotti's relation. A single permittivity is a mean over directions, and the single index and the reflectance follow from the mean electronic permittivity. The principal indices are listed lowest first, and the birefringence is their spread.", "Tensors have x along a and y in the plane of a and b, and a Born tensor is that of the atom at its site's listed position, with a row for each direction of the field. An element's sites are numbered in the structure's order.", "The listed frequencies are harmonic, at Γ and transverse, with each degenerate set given once. Stability away from Γ wasn't calculated.", "The values leave out spin–orbit coupling."], "caution": "Some of these results are doubtful; see the notes after them.", "values": {"static_permittivity": 12.3, "electronic_permittivity": 11.3, "ionic_permittivity": 1.07, "refractive_index": 3.35, "principal_refractive_indices": [2.929, 3.158, 3.9], "birefringence": 0.971, "reflectance_below_the_gap": 0.292, "electronic_polarisability_Å3_per_formula_unit": 5.45, "static_permittivity_tensor": [[11.8, 0, -2.6], [0, 9.49, 0], [-2.6, 0, 15.7]], "electronic_permittivity_tensor": [[11.3, 0, -2.3], [0, 8.58, 0], [-2.3, 0, 13.9]], "born_charges_e": [{"site": "Au1", "mean": 2.29, "tensor": [[1.19, 0.94, -0.96], [1.67, 2.04, 0.22], [-0.78, 0.74, 3.62]]}, {"site": "Au2", "mean": 0.53, "tensor": [[0.75, -0.46, 0.53], [-0.42, 0.43, -0.41], [0.46, -0.6, 0.42]]}, {"site": "O", "mean": -1.41, "tensor": [[-0.97, -0.61, 0.21], [-0.39, -1.23, 0.77], [0.16, 0.82, -2.02]]}], "infrared_active_frequencies_cm-1": [58, 66, 77, 102, 128, 143, 154, 194, 224, 393, 404, 620, 634, 637, 638], "permittivity_that_each_adds": [0.04, 0.0, 0.01, 0.08, 0.01, 0.04, 0.01, 0.0, 0.01, 0.01, 0.06, 0.01, 0.39, 0.18, 0.19], "other_optical_frequencies_cm-1": [231, 302, 531, 551, 577, 583], "highest_polar_longitudinal_frequency_cm-1": 666}, "structure": {"cell": {"a": 5.898, "b": 3.783, "c": 5.64, "beta": 110.34}, "sites": [["Au", "2a", 0, 0, 0], ["Au", "2d", 0.5, 0, 0.5], ["O", "4e", 0.1942, 0.2269, 0.809]], "relaxed_in": "r²SCAN", "starting_structure": "a calculated one from the Open Quantum Materials Database"}, "ground_state": {"method": "r²SCAN", "program": "dft", "energy_above_hull_meV_per_atom": 11, "magnetic_order": "none"}, "notes_on_the_results": {"notes": ["The k-mesh may be coarse for the vibrations. It wasn't refined further, since a small error in their forces would change the static permittivity by under 4%.", "The least direct gap is only 0.67 eV in r²SCAN, whose gaps are usually too narrow, so the electronic permittivity and the figures that grow with it may be too large. In our tests r²SCAN's ε∞ was 7% above measurement in GaAs, but 29% in Cu₂O, whose band edge has d states.", "Of the 1.07 that the ions add to the mean permittivity, 0.39 comes from the vibration at 634 cm⁻¹ (kinetic energy 90% O), 0.19 from that at 638 cm⁻¹ (92% O) and 0.18 from that at 637 cm⁻¹ (94% O). The polar vibrations' mean frequency, weighted by what each adds and taken over inverse squares, is 253 cm⁻¹. That leaves out those under 77 cm⁻¹, which together add only 0.05.", "The lowest optical vibration's kinetic energy is 98% Au, and the highest one's 92% O.", "The structure's symmetry forbids piezoelectricity.", "The remaining notes are on the crystal's structure and ground state.", "Another structure of this formula, one from OQMD in space group C2/c, lies 7 meV per atom below the crystal.", "In r²SCAN, a gap as narrow as this crystal's is often half the real one, or less."]}, "run_times": {"this_property": ["r²SCAN DFPT Γ-point phonons, permittivity and Born charges with their ground state (8 atoms, 336 k-points, further k-points of its own for the field's response): 3.1 min on 16 vCPUs (Intel Xeon)."]}}